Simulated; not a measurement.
{"reaction": "SeH(hmds) → Se + SiMe3(NHSiMe3)", "what": "Reductive elimination of H–hmds from (bis(trimethylsilyl)amido)hydridoselenium, in the gas", "ligands": {"hmds": "bis(trimethylsilyl)amido"}, "about": "Each species is calculated as one uncharged molecule in vacuum, in its lowest form found, whatever its form in a real solid, liquid or vapour. Molecules are chosen to fill series, and some have never been made.", "series": ["Reductive elimination of H–hmds from MH(hmds), in the gas", "Reductive elimination of H–X from SeHX, in the gas"], "method": {"program": "The DFT code, in Gaussian basis sets, with all electrons and scalar relativity (X2C).", "structures": "Shapes, conformers and spins were searched with the learned potential OrbMol-v2. The lowest few of each spin were then relaxed in PBE0-D3(BJ), which also gave the harmonic vibrations. That used x2c-TZVPPall on C and H, and the energies' basis on other atoms.", "energies": "Single points on those structures, each with a search for lower electronic states, in x2c-TZVPPall (quadruple zeta from K on) with added diffuse functions, and with no counterpoise correction. Open shells are unrestricted, and so is a singlet where that lowers it. Each species has the spin that is lowest in ωB97M-V, which is the main method. ωB97M(2) is a double hybrid.", "CCSD(T)": "On restricted Hartree–Fock orbitals, in x2c-TZVPPall, plus MP2's change on going to x2c-QZVPPall with added diffuse functions. Hf to Hg instead have cc-pwCVTZ-PP and cc-pwCVQZ-PP, with core potentials. The valence is correlated, with any shells just under it, and the rest is frozen. It isn't extrapolated to a complete basis.", "thermal_terms": "An ideal gas at 1 bar, of rigid rotors with PBE0-D3(BJ)'s unscaled harmonic vibrations. The entropy of modes under about 100 cm⁻¹ is damped by Grimme's formula. Only one conformer counts, so entropies and free energies of floppy molecules are rough. All the methods share these terms, and the spin–orbit shift.", "charges_and_bond_orders": "Intrinsic charges and spin populations come from the DFT code's own form of intrinsic atomic orbitals, and bond orders are Wiberg–Mayer indices in similar orbitals.", "spin_orbit_coupling": "Only degenerate radicals' first-order lowering is counted, from their PBE0 orbitals, or for a free atom from the DFT code's built-in PBE atom."}, "check_against_measurements": "This reaction counts as unchecked, as the check had too few cases like it. On 16 measured enthalpies of reductive elimination (of H2, CH4, SiH4 or a halogen, mostly from groups 13 and 14), ωB97M-V is off by a mean of 11 kJ/mol (3.7%), and passes the marks that were set beforehand.", "check_of_the_search": "Of 139 random reactions that were searched again, with 2.5 times the effort and other random starts, 0 of 263 species and 2 of 32 saddles came out over 4 kJ/mol lower. The largest fall in a barrier was 41 kJ/mol (13%). The reaction enthalpies moved by a mean of 0.1 kJ/mol (0.04%). That leaves out 1 whose repeat hadn't ended.", "products_less_reactants": {"enthalpy_at_298_K_kJ_per_mol": {"ωB97M-V": 102.9, "PBE0-D3(BJ)": 115.2, "r²SCAN-D4": 113.1, "ωB97M(2)": 113.9, "CCSD(T)": 107.0}, "agreement": "The 5 values agree on its sign. They span 12 kJ/mol, or 12% of ωB97M-V's.", "its_parts_kJ_per_mol": {"ωB97M-V electronic energy": 109.3, "spin–orbit shift": -12.1, "PBE0-D3(BJ) zero-point energy": 3.6, "heating to 298 K": 2.1}, "PBE0-D3(BJ)_entropy_at_298_K_J_per_mol_K": 135, "ωB97M-V_Gibbs_energy_at_1_bar_kJ_per_mol": {"298 K": 63, "500 K": 35, "700 K": 8}, "D3(BJ)_dispersion's_part_of_PBE0's_value_kJ_per_mol": 16.0}, "barrier": {"path": "One step, in the reactant's spin, in which a hydrogen moves from the centre to the ligand, which leaves. No other mechanism was searched, and one may be faster. No saddle in the product's spin was searched, nor the crossing to it, so the real rate may be higher or lower by powers of ten.", "search": "It's the lowest found in 32 tries with the learned potential OrbMol-v2, refined in PBE0-D3(BJ). Only the potential's own saddle, which lies close by, was followed downhill to both sides.", "check_against_measurements": "This reaction counts as unchecked, as the check had too few cases like it. A check on 9 measured activation energies (of β-hydride elimination from alkyls of B, Al and Ga, and of the decay of SiH4, Si2H6 and GeH4) missed its marks, as only 5 gave a saddle in PBE0. With ωB97M-V added for such saddles, 9 of the same cases give one, and ωB97M-V is off by a mean of 10 kJ/mol (6.3%), and most on Si2H6, whose saddle lies under its products. Its changes between like molecules are 83% off, and too few are clear for a verdict.", "notes": ["The saddle is a singlet, and leads to products of that spin or to their complex. Reaching the triplet product needs a change of spin, and a saddle in that spin may lie lower."], "from_the_separate_reactants_to_the_saddle_without_tunnelling": {"enthalpy_at_298_K_kJ_per_mol": {"ωB97M-V": 143.7, "PBE0-D3(BJ)": 135.7, "r²SCAN-D4": 129.7, "ωB97M(2)": 139.8, "CCSD(T)": 135.8}, "agreement": "The 5 values agree on its sign. They span 14 kJ/mol, or 10% of ωB97M-V's.", "its_parts_kJ_per_mol": {"ωB97M-V electronic energy": 150.1, "spin–orbit shift": 0.0, "PBE0-D3(BJ) zero-point energy": -6.1, "heating to 298 K": -0.4}, "PBE0-D3(BJ)_entropy_at_298_K_J_per_mol_K": -4, "ωB97M-V_Gibbs_energy_at_1_bar_kJ_per_mol": {"298 K": 145, "500 K": 147, "700 K": 149}, "D3(BJ)_dispersion's_part_of_PBE0's_value_kJ_per_mol": -1.8}, "saddle_in_PBE0-D3(BJ)": {"imaginary_wavenumber_cm⁻¹": 1462, "breaking": [{"bond": "Se–H", "length_Å": 1.563, "order": 0.64}, {"bond": "Se–N", "length_Å": 2.03, "order": 0.93}], "forming": [{"bond": "N–H", "length_Å": 1.433, "order": 0.29}], "moving_hydrogen's_intrinsic_charge_e": 0.23, "centre's_intrinsic_charge_e": -0.16, "atoms_Å": "Se 0.000 0.000 0.000; H -0.114 0.990 -1.203; C 2.649 3.889 -0.773; Si 1.527 2.672 0.099; C 2.324 2.142 1.702; C -0.114 3.506 0.404; N 1.267 1.271 -0.948; Si 2.372 0.323 -1.952; C 3.472 -0.726 -0.869; C 3.418 1.488 -2.977; C 1.376 -0.733 -3.125; H 2.308 4.114 -1.784; H 3.683 3.547 -0.827; H 2.642 4.824 -0.204; H 3.305 1.696 1.525; H 1.708 1.413 2.229; H 2.463 3.005 2.358; H 0.042 4.416 0.989; H -0.587 3.793 -0.539; H -0.803 2.862 0.949; H 4.125 -0.105 -0.252; H 4.107 -1.373 -1.480; H 2.881 -1.362 -0.208; H 3.962 0.895 -3.717; H 2.806 2.212 -3.518; H 4.154 2.035 -2.388; H 0.804 -1.499 -2.602; H 0.679 -0.123 -3.705; H 2.052 -1.225 -3.828"}}, "rates": {"method": "Transition-state theory for this one path, with no tunnelling or recrossing. It's capped where the step or its reverse would outrun the collisions of hard spheres 5 Å across. No saddle in the product's spin was searched, nor the crossing to it, so the real rate may be higher or lower by powers of ten. It's the forward rate alone, in the high-pressure limit, so a small molecule at a reactor's pressure can be far slower, and a surface far faster. The rates aren't checked against measurements, and an error of 10 kJ/mol changes one 8-fold at 300 °C. The methods share their entropies, whose error can be tenfold too, and isn't in the spread.", "200 °C": {"log10_of_the_rate_per_s": {"ωB97M-V": -3.2, "PBE0-D3(BJ)": -2.3, "r²SCAN-D4": -1.6, "ωB97M(2)": -2.7, "CCSD(T)": -2.3}, "spread_across_methods_in_powers_of_ten": 1.5, "in_ωB97M-V": {"set_by": "the saddle", "ΔH_kJ_per_mol": 143, "log10_of_the_prefactor_of_exp(−ΔH/RT)_per_s": 12.6}}, "300 °C": {"log10_of_the_rate_per_s": {"ωB97M-V": -0.3, "PBE0-D3(BJ)": 0.4, "r²SCAN-D4": 0.9, "ωB97M(2)": 0.0, "CCSD(T)": 0.4}, "spread_across_methods_in_powers_of_ten": 1.3, "in_ωB97M-V": {"set_by": "the saddle", "ΔH_kJ_per_mol": 142, "log10_of_the_prefactor_of_exp(−ΔH/RT)_per_s": 12.6}}, "400 °C": {"log10_of_the_rate_per_s": {"ωB97M-V": 1.6, "PBE0-D3(BJ)": 2.2, "r²SCAN-D4": 2.7, "ωB97M(2)": 1.9, "CCSD(T)": 2.2}, "spread_across_methods_in_powers_of_ten": 1.1, "in_ωB97M-V": {"set_by": "the saddle", "ΔH_kJ_per_mol": 142, "log10_of_the_prefactor_of_exp(−ΔH/RT)_per_s": 12.6}}}, "species": [{"species": "SeH(hmds)", "name": "(bis(trimethylsilyl)amido)hydridoselenium", "formula": "C6H19NSeSi2", "spin": "singlet", "starts_relaxed": {"by the learned potential": 36, "by DFT, until clearly higher": 3}, "in_PBE0-D3(BJ)": {"bonds_to_the_centre": [{"ligand": "H", "count": 1, "distances_Å": {"Se–H": 1.476}, "bond_order": 0.96, "relaxed_force_constant_N_per_m": 321, "ligand's_intrinsic_charge_e": 0.05}, {"ligand": "hmds", "count": 1, "distances_Å": {"Se–N": 1.861}, "bond_order": 0.95, "relaxed_force_constant_N_per_m": 301, "ligand's_intrinsic_charge_e": -0.22}], "angles_degrees": {"H–Se–N": [98]}, "centre's_charge_e": {"intrinsic": 0.17, "Bader": 0.44}, "dipole_moment_D": 0.7, "highest_filled_level_eV": -6.62, "orbital_gap_eV": 6.05, "zero_point_energy_kJ_per_mol": 621.3, "entropy_at_298_K_J_per_mol_K": 562, "strongest_harmonic_infrared_bands_[cm⁻¹,km/mol]": [[838, 164], [862, 306], [896, 130], [992, 454], [1270, 160]], "atoms_Å": "Se 0.000 0.000 0.000; H -1.445 -0.218 -0.210; C -1.805 3.069 0.047; Si -0.031 2.936 -0.534; C 0.281 4.305 -1.768; C 1.131 3.189 0.910; N 0.246 1.360 -1.247; Si 0.622 0.711 -2.831; C 2.187 -0.309 -2.739; C 0.893 2.077 -4.079; C -0.794 -0.351 -3.437; H -2.034 2.334 0.820; H -2.498 2.917 -0.784; H -1.994 4.062 0.464; H -0.398 4.272 -2.621; H 1.305 4.307 -2.143; H 0.117 5.255 -1.252; H 0.966 4.172 1.360; H 0.982 2.436 1.686; H 2.171 3.139 0.582; H 3.031 0.307 -2.419; H 2.427 -0.726 -3.720; H 2.086 -1.139 -2.038; H 1.145 1.605 -5.032; H 0.002 2.686 -4.239; H 1.718 2.737 -3.810; H -0.960 -1.215 -2.792; H -1.722 0.224 -3.481; H -0.583 -0.723 -4.443"}}, {"species": "Se", "name": "selenium atom", "formula": "Se", "spin": "triplet", "⟨S²⟩_in_ωB97M-V": 2.003, "spins_tried": ["singlet", "triplet"], "electronic_energies_of_other_low_spins_over_this_one_kJ_per_mol": {"broken-symmetry singlet (a mixture of spins, with ⟨S²⟩ = 1.01 in ωB97M-V)": {"ωB97M-V": 37.3, "PBE0-D3(BJ)": 37.9, "r²SCAN-D4": 34.9, "ωB97M(2)": 42.4}}, "in_PBE0-D3(BJ)": {"centre's_intrinsic_spin_population": 2.0, "dipole_moment_D": 0.0, "highest_filled_level_eV": -6.86, "orbital_gap_eV": 2.66, "zero_point_energy_kJ_per_mol": 0.0, "entropy_at_298_K_J_per_mol_K": 177, "atoms_Å": "Se 0.000 0.000 0.000"}}, {"species": "SiMe3(NHSiMe3)", "name": "hexamethyldisilazane", "formula": "C6H19NSi2", "smiles": "C[Si](C)(C)N[Si](C)(C)C", "spin": "singlet"}], "run_times": ["search over shapes, conformers and spins, with the learned potential OrbMol-v2, 2 runs (28 to 29 atoms): 92 to 187 s each on 4 vCPUs (AMD EPYC).", "PBE0-D3(BJ) relaxations and vibrations, in the DFT code, 2 runs (28 to 29 atoms): 81 to 319 s each on 16 vCPUs (AMD EPYC).", "single points in four functionals, with PBE0's charges and bond orders, in the DFT code, 3 runs (28 to 29 atoms): 120 to 274 s each on 16 vCPUs (AMD EPYC).", "PBE0-D3(BJ) relaxations and vibrations, in the DFT code (1 atoms): 22 s on 4 vCPUs (AMD EPYC).", "single points in four functionals, with PBE0's charges and bond orders, in the DFT code, 2 runs (1 atoms): 11 to 36 s each on 4 vCPUs (AMD EPYC).", "CCSD(T) in a triple-zeta basis, and MP2 in a quadruple-zeta one, in the DFT code, 2 runs (29 atoms): 43 to 44 s each on one H200.", "CCSD(T) in a triple-zeta basis, and MP2 in a quadruple-zeta one, in the DFT code (1 atoms): 7 s on 4 vCPUs (AMD EPYC).", "CCSD(T) in a triple-zeta basis, and MP2 in a quadruple-zeta one, in the DFT code (28 atoms): 26 s on one H100.", "search for the saddle point, with the learned potential OrbMol-v2 (29 atoms): 833 s on 4 vCPUs (AMD EPYC).", "PBE0-D3(BJ) saddle search and vibrations, in the DFT code (29 atoms): 139 s on 16 vCPUs (AMD EPYC)."]}